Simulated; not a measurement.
{"material": "V₃Si on BP(110)", "family": "semiconductors under one contact", "design": {"semiconductor": "BP", "face": "(110)", "contact": "V3Si"}, "name": "V₃Si on BP(110)", "semiconductor": "BP", "semiconductor_face": "(110)", "contact": "V3Si", "contact_structure": "A15", "contact_space_group": "Pm-3n", "spin": "none, so any magnetic order is left out", "terminating_element": null, "segregated_element": null, "method": "Periodic cells of alternating semiconductor and contact, each with two interfaces and its own orientation of the contact, which takes the strain. The learned potential PET-MAD chose each cell's endings and arrangement. Our DFT code then relaxed all but the semiconductor's middle in r²SCAN (PAW, 480 eV). A barrier joins r²SCAN's Fermi level to the bulk's HSE06 band edges through the electrostatic potential in that middle, with spin–orbit coupling in the valence edge. It and the interface energy are means of the cell's two interfaces. The interface energy is against the bulk semiconductor and the strained contact, whose strain energy is the learned potential's, at the chemical potentials given, which are in the middle of any range that is left free, and against the pure element for any added atoms. That with no reservoir has each cell at the potentials that favour it least, of those that the two crystals allow. A relaxation has settled once its forces are under 0.12 eV/Å and the next step promises under 0.03 eV, or once they are under 0.35 eV/Å and two steps have gained under 0.03 eV.", "check_against_measurements": {"summary": "The calculated electron barriers were compared with 84 published values, for cleanly laid metals and a few silicides on 16 semiconductors, and their difference between two semiconductors under one contact was 0.42 eV off (root mean square), or 0.38 eV without two partly finished cases. Diamond, SiC, GaN and ZnO were then set aside, as their barriers had been 0.6 to 1.2 eV off in separate checks of changing the contact, and on the other eleven it was 0.30 eV off, against 0.58 eV for predicting none, with barriers that were 0.16 eV too low on average, and nearly 0.4 eV on ZnS, ZnTe and CdTe. The difference between two contacts on one III–V crystal was worse than predicting none, and so was that between two nitrides or other such compounds on Si or Ge. On Ge, counting a later comparison, six of the seven contacts that were calculated under 0.35 eV measure 0.49 to 0.60. The ordered alloys, InAs, GaSb, AlSb, AlP, BP, BAs, BeTe, CdSe, the polar faces of CdS, compound contacts on any of these but Si and Ge, hole barriers, interface energies and the effect of changing the face are unchecked.", "properties": {"electron barrier": {"bar": "missed, with an error in a change of 0.42 eV, against a bar of 0.40 and 1.50 for predicting no change, once two partly finished cases are counted", "least_change_taken_as_resolved": "0.45 eV"}}, "failed": {"a barrier's change between two contacts on one III–V crystal": "an error in a change of 0.22 eV, against a bar of 0.40 and 0.17 for predicting no change", "a barrier's change between two nitrides or other such compounds on Si or Ge": "an error in a change of 0.36 eV, against a bar of 0.40 and 0.26 for predicting no change"}}, "notes": ["every interface is clean and at 0 K; the search lets the outer 3 to 4 Å of each crystal mix, which for a reactive metal can take up most or all of the contact, as that may be only 11 Å thick", "the search is short and can miss the lowest arrangement, and the barriers have no image lowering or band bending", "the k-mesh is shifted to leave out the zone's centre, so states at a band's very edge aren't sampled; a negative barrier means that the Fermi level lies in the band, and its size is rough", "VASP supplied the band edges' small steps from the k-mesh to the true extrema, and the spin–orbit shift"], "caution": "Some of these results are doubtful; see the notes after them.", "electron_barrier_eV": 1.3, "hole_barrier_eV": 0.65, "hse06_band_gap_eV": 1.95, "interface_energy_J_per_m2": 1.18, "interface_energy_with_no_reservoir_J_per_m2": 1.66, "values_are": "means over the cells", "cells_without_a_result": 0, "barrier_standard_error_eV": 0.14, "barrier_standard_error_is": "from the 0.14 eV by which such a contact's cells usually scatter", "chemical_potentials_against_the_elements_eV": {"B": -0.48, "P": -0.48, "V": -0.34, "Si": -1.01}, "cells": [{"contact_face": "(110)", "contact_strains_percent": [-3.1, -3.1], "area_angstrom2": 58.1, "formula": "B51P52Si12V45", "electron_barrier_eV": 1.3, "hole_barrier_eV": 0.65, "interface_energy_J_per_m2": 1.18, "k_mesh": [4, 4, 1], "largest_force_eV_per_angstrom": 0.089, "relaxation_settled": true, "thickest_mixed_layer_angstrom": 1.6, "contact_atoms": 57, "contact_atoms_over_3.6_angstrom_from_the_semiconductors": 28, "structure_from_the_learned_potential": {"lattice_angstrom": [[6.409, 4.532, 0.0], [-6.409, 4.532, 0.0], [1.587, -0.098, 32.719]], "species": ["Si", "Si", "Si", "Si", "V", "V", "V", "V", "V", "V", "V", "V", "B", "B", "V", "V", "B", "B", "P", "P", "P", "P", "P", "P", "P", "P", "B", "B", "B", "B", "B", "P", "B", "P", "B", "P", "B", "P", "B", "P", "B", "P", "B", "P", "B", "P", "B", "P", "B", "P", "B", "P", "B", "P", "B", "P", "B", "P", "B", "P", "B", "P", "B", "P", "B", "P", "B", "P", "B", "P", "B", "P", "B", "P", "B", "P", "B", "P", "B", "P", "B", "P", "B", "P", "B", "P", "B", "P", "B", "P", "B", "P", "B", "P", "B", "B", "B", "P", "P", "P", "P", "B", "P", "B", "B", "P", "P", "B", "B", "P", "V", "P", "P", "P", "P", "B", "V", "V", "B", "V", "B", "V", "V", "V", "V", "V", "V", "V", "Si", "Si", "Si", "Si", "V", "V", "V", "V", "V", "V", "V", "V", "V", "V", "V", "V", "Si", "Si", "Si", "Si", "V", "V", "V", "V", "V", "V", "V", "V", "V", "V", "V", "V"], "cartesian_positions_angstrom": [[-5.534, 4.401, -12.213], [0.874, 4.401, -12.214], [-2.3, 2.117, -12.109], [-2.3, 6.65, -12.108], [0.028, 6.607, -11.204], [0.027, 2.074, -11.203], [-1.427, 4.322, -11.039], [4.981, 4.323, -11.04], [2.513, 5.491, -10.649], [-3.896, 5.492, -10.648], [2.307, 3.196, -10.559], [-4.101, 3.196, -10.559], [-5.84, 4.851, -10.08], [0.569, 4.852, -10.079], [-1.778, 6.544, -9.487], [-1.778, 2.012, -9.487], [1.244, 6.38, -9.061], [1.244, 1.847, -9.061], [3.631, 4.164, -8.994], [-2.778, 4.165, -8.994], [0.064, 3.426, -8.913], [0.064, 7.958, -8.913], [1.557, 5.645, -7.245], [1.558, 1.112, -7.245], [-1.568, 5.727, -7.185], [-1.568, 1.195, -7.185], [-0.009, 4.488, -7.157], [-0.009, 9.02, -7.156], [3.239, 4.635, -7.148], [-3.17, 4.635, -7.147], [1.591, 6.798, -5.631], [0.003, 3.387, -5.584], [-1.586, 6.82, -5.578], [-3.206, 3.397, -5.633], [-1.586, 2.288, -5.579], [3.202, 3.398, -5.633], [1.591, 2.266, -5.631], [0.003, 7.919, -5.583], [-3.205, 4.532, -4.006], [1.602, 5.665, -4.006], [0.0, 0.0, -4.006], [-1.602, 5.665, -4.006], [0.0, 4.532, -4.006], [-1.602, 1.133, -4.006], [3.205, 4.532, -4.006], [1.602, 1.133, -4.006], [-1.602, 6.798, -2.403], [-3.205, 3.399, -2.403], [1.602, 2.266, -2.403], [0.0, 7.931, -2.403], [1.602, 6.798, -2.403], [0.0, 3.399, -2.403], [-1.602, 2.266, -2.403], [3.205, 3.399, -2.403], [-6.409, 4.532, -0.801], [-1.602, 5.665, -0.801], [3.205, 4.532, -0.801], [1.602, 1.133, -0.801], [-3.205, 4.532, -0.801], [1.602, 5.665, -0.801], [0.0, 4.532, -0.801], [-1.602, 1.133, -0.801], [1.602, 2.266, 0.801], [0.0, 7.931, 0.801], [-1.602, 2.266, 0.801], [3.205, 3.399, 0.801], [-1.602, 6.798, 0.801], [-3.205, 3.399, 0.801], [1.602, 6.798, 0.801], [0.0, 3.399, 0.801], [3.205, 4.532, 2.403], [1.602, 1.133, 2.403], [0.0, 4.532, 2.403], [-1.602, 1.133, 2.403], [0.0, 0.0, 2.403], [-1.602, 5.665, 2.403], [-3.205, 4.532, 2.403], [1.602, 5.665, 2.403], [-1.602, 2.266, 4.006], [3.205, 3.399, 4.006], [1.602, 6.798, 4.006], [0.0, 3.399, 4.006], [1.602, 2.266, 4.006], [0.0, 7.931, 4.006], [-1.602, 6.798, 4.006], [-3.205, 3.399, 4.006], [-0.003, 4.531, 5.618], [-1.601, 1.132, 5.611], [-3.215, 4.537, 5.606], [1.601, 5.663, 5.63], [3.204, 4.534, 5.612], [1.593, 1.134, 5.597], [0.002, -0.012, 5.621], [-1.606, 5.661, 5.604], [1.603, 2.282, 7.177], [-1.622, 6.808, 7.183], [-1.61, 2.279, 7.198], [-3.209, 3.378, 7.203], [3.206, 3.387, 7.205], [-0.006, 3.4, 7.234], [-0.005, 7.904, 7.239], [1.61, 6.78, 7.268], [1.567, 1.137, 8.734], [-0.045, 0.076, 8.732], [-3.218, 4.516, 8.736], [-1.602, 5.717, 8.803], [-1.62, 1.185, 8.807], [-0.016, 4.588, 8.801], [3.255, 4.475, 8.805], [1.66, 5.599, 8.876], [-3.406, 5.675, 10.547], [3.315, 3.426, 10.574], [-3.224, 3.254, 10.6], [-0.257, 8.766, 10.65], [-0.278, 4.03, 10.659], [1.872, 6.32, 10.706], [-1.135, 6.559, 11.125], [-1.303, 1.944, 11.145], [2.774, 4.793, 11.762], [1.189, 3.024, 12.094], [-3.627, 4.383, 12.132], [0.98, 7.673, 12.281], [0.904, 0.907, 12.351], [0.833, 5.344, 12.366], [4.774, 4.244, 12.679], [-1.578, 4.278, 12.732], [3.288, 6.592, 12.864], [-3.045, 6.446, 12.937], [-0.768, 2.033, 13.768], [-0.74, 6.567, 13.821], [2.498, 4.288, 13.882], [-3.96, 4.276, 14.073], [1.678, 2.035, 14.714], [1.679, 6.534, 14.711], [-0.007, 8.832, 14.673], [0.036, 4.267, 14.669], [4.074, 5.422, 15.485], [-2.302, 5.416, 15.549], [4.078, 3.145, 15.491], [-2.298, 3.123, 15.532], [0.057, 2.011, 16.321], [0.055, 6.548, 16.344], [-4.779, 4.282, 16.407], [1.661, 4.28, 16.347], [5.662, 4.282, 17.212], [-0.718, 4.278, 17.22], [2.471, 6.547, 17.218], [2.472, 2.014, 17.216], [-1.519, 2.013, 18.088], [-1.52, 6.545, 18.09], [3.287, 4.281, 18.058], [-3.109, 4.28, 18.062], [0.864, 5.413, 18.918], [0.86, 0.879, 18.917], [0.859, 3.136, 18.923], [0.854, 7.672, 18.924], [3.257, 6.56, 19.722], [-3.152, 6.56, 19.723], [4.922, 4.274, 19.752], [-1.484, 4.274, 19.754]]}, "structure_relaxed_in_r2scan": {"lattice_angstrom": [[6.409, 4.532, 0.0], [-6.409, 4.532, 0.0], [1.588, -0.099, 32.674]], "species": ["Si", "Si", "Si", "Si", "V", "V", "V", "V", "V", "V", "V", "V", "B", "B", "V", "V", "B", "B", "P", "P", "P", "P", "P", "P", "P", "P", "B", "B", "B", "B", "B", "P", "B", "P", "B", "P", "B", "P", "B", "P", "B", "P", "B", "P", "B", "P", "B", "P", "B", "P", "B", "P", "B", "P", "B", "P", "B", "P", "B", "P", "B", "P", "B", "P", "B", "P", "B", "P", "B", "P", "B", "P", "B", "P", "B", "P", "B", "P", "B", "P", "B", "P", "B", "P", "B", "P", "B", "P", "B", "P", "B", "P", "B", "P", "B", "B", "B", "P", "P", "P", "P", "B", "P", "B", "B", "P", "P", "B", "B", "P", "V", "P", "P", "P", "P", "B", "V", "V", "B", "V", "B", "V", "V", "V", "V", "V", "V", "V", "Si", "Si", "Si", "Si", "V", "V", "V", "V", "V", "V", "V", "V", "V", "V", "V", "V", "Si", "Si", "Si", "Si", "V", "V", "V", "V", "V", "V", "V", "V", "V", "V", "V", "V"], "cartesian_positions_angstrom": [[-5.549, 4.39, -12.201], [0.859, 4.389, -12.199], [-2.327, 2.096, -12.112], [-2.319, 6.63, -12.115], [0.008, 6.58, -11.208], [0.008, 2.047, -11.203], [-1.441, 4.3, -10.995], [4.97, 4.301, -10.99], [2.503, 5.473, -10.632], [-3.905, 5.474, -10.634], [2.313, 3.174, -10.554], [-4.098, 3.175, -10.553], [-5.856, 4.869, -10.059], [0.551, 4.87, -10.059], [-1.827, 6.525, -9.45], [-1.83, 1.993, -9.449], [1.216, 6.37, -9.088], [1.217, 1.839, -9.088], [3.616, 4.112, -8.963], [-2.792, 4.113, -8.965], [0.028, 3.424, -8.93], [0.03, 7.956, -8.93], [1.55, 5.649, -7.254], [1.55, 1.117, -7.254], [-1.566, 5.719, -7.165], [-1.566, 1.186, -7.165], [-0.01, 4.482, -7.164], [-0.01, 9.014, -7.164], [3.231, 4.632, -7.142], [-3.178, 4.632, -7.143], [1.589, 6.797, -5.631], [0.003, 3.388, -5.584], [-1.585, 6.823, -5.573], [-3.211, 3.397, -5.626], [-1.585, 2.291, -5.573], [3.198, 3.397, -5.626], [1.589, 2.265, -5.631], [0.003, 7.92, -5.584], [-3.205, 4.532, -4.006], [1.602, 5.665, -4.006], [0.0, 0.0, -4.006], [-1.602, 5.665, -4.006], [0.0, 4.532, -4.006], [-1.602, 1.133, -4.006], [3.205, 4.532, -4.006], [1.602, 1.133, -4.006], [-1.602, 6.798, -2.403], [-3.205, 3.399, -2.403], [1.602, 2.266, -2.403], [0.0, 7.931, -2.403], [1.602, 6.798, -2.403], [0.0, 3.399, -2.403], [-1.602, 2.266, -2.403], [3.205, 3.399, -2.403], [-6.409, 4.532, -0.801], [-1.602, 5.665, -0.801], [3.205, 4.532, -0.801], [1.602, 1.133, -0.801], [-3.205, 4.532, -0.801], [1.602, 5.665, -0.801], [0.0, 4.532, -0.801], [-1.602, 1.133, -0.801], [1.602, 2.266, 0.801], [0.0, 7.931, 0.801], [-1.602, 2.266, 0.801], [3.205, 3.399, 0.801], [-1.602, 6.798, 0.801], [-3.205, 3.399, 0.801], [1.602, 6.798, 0.801], [0.0, 3.399, 0.801], [3.205, 4.532, 2.403], [1.602, 1.133, 2.403], [0.0, 4.532, 2.403], [-1.602, 1.133, 2.403], [0.0, 0.0, 2.403], [-1.602, 5.665, 2.403], [-3.205, 4.532, 2.403], [1.602, 5.665, 2.403], [-1.602, 2.266, 4.006], [3.205, 3.399, 4.006], [1.602, 6.798, 4.006], [0.0, 3.399, 4.006], [1.602, 2.266, 4.006], [0.0, 7.931, 4.006], [-1.602, 6.798, 4.006], [-3.205, 3.399, 4.006], [0.002, 4.533, 5.618], [-1.596, 1.134, 5.609], [-3.211, 4.541, 5.604], [1.605, 5.665, 5.631], [3.208, 4.541, 5.61], [1.6, 1.137, 5.594], [0.01, -0.008, 5.617], [-1.602, 5.662, 5.602], [1.612, 2.284, 7.17], [-1.614, 6.814, 7.178], [-1.609, 2.286, 7.195], [-3.204, 3.388, 7.2], [3.212, 3.398, 7.2], [0.002, 3.401, 7.226], [0.006, 7.909, 7.23], [1.619, 6.786, 7.271], [1.576, 1.152, 8.728], [-0.028, 0.071, 8.731], [-3.198, 4.527, 8.735], [-1.578, 5.735, 8.785], [-1.614, 1.181, 8.793], [-0.008, 4.591, 8.791], [3.256, 4.478, 8.818], [1.666, 5.614, 8.894], [-3.376, 5.662, 10.534], [3.303, 3.427, 10.575], [-3.153, 3.237, 10.612], [-0.259, 8.705, 10.621], [-0.306, 4.005, 10.618], [1.914, 6.325, 10.741], [-1.16, 6.537, 11.112], [-1.26, 1.925, 11.122], [2.774, 4.813, 11.758], [1.131, 3.013, 12.107], [-3.635, 4.383, 12.111], [0.951, 7.668, 12.29], [0.874, 0.878, 12.368], [0.822, 5.321, 12.352], [4.745, 4.222, 12.649], [-1.588, 4.26, 12.696], [3.247, 6.591, 12.874], [-3.056, 6.446, 12.953], [-0.794, 2.005, 13.787], [-0.732, 6.541, 13.832], [2.479, 4.288, 13.892], [-3.969, 4.278, 14.071], [1.645, 2.02, 14.7], [1.657, 6.533, 14.706], [-0.003, 8.813, 14.661], [0.042, 4.253, 14.661], [4.057, 5.407, 15.496], [-2.315, 5.408, 15.544], [4.069, 3.114, 15.439], [-2.312, 3.115, 15.477], [0.048, 1.99, 16.339], [0.051, 6.532, 16.37], [-4.782, 4.281, 16.408], [1.65, 4.276, 16.35], [5.646, 4.265, 17.201], [-0.726, 4.265, 17.215], [2.46, 6.546, 17.206], [2.457, 2.011, 17.203], [-1.542, 1.989, 18.032], [-1.538, 6.519, 18.042], [3.268, 4.269, 18.024], [-3.124, 4.273, 18.035], [0.866, 5.402, 18.904], [0.86, 0.876, 18.907], [0.829, 3.106, 18.946], [0.825, 7.654, 18.944], [3.247, 6.55, 19.71], [-3.156, 6.55, 19.72], [4.89, 4.262, 19.737], [-1.517, 4.262, 19.737]]}}], "notes_on_the_results": {"notes": ["in its cell the two crystals have mixed, so the interface isn't abrupt: the barrier there is that of the mixed layer found, and not of the contact's own crystal and face, and the interface energy includes the heat of that reaction, as far as this thin cell and short search let it go", "the search could add or remove atoms at the chemical potentials given, as if from a reservoir, and the interface energy includes what that gained; had the two crystals been their only source, with pure elements left over, the same cells would give 1.66 J/m², or less if those elements reacted in turn"]}, "run_times": ["structure search with the learned potential PET-MAD (160 atoms): 1,332 s on 16 vCPUs (AMD EPYC).", "r²SCAN relaxation in our DFT code (160 atoms): 118 s on 16 vCPUs (AMD EPYC).", "r²SCAN single point in our DFT code (160 atoms): 900 s on 16 vCPUs (AMD EPYC)."]}